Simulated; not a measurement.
{"formula": "Ca5Co3Si4O16", "space_group": "P-1", "property": "band gap and magnetic moments under pressure", "method": {"name": "r²SCAN+U (U = 2.3 eV on Co), from cells of slightly less and more volume with the shape and atoms relaxed, at 0 K", "program": "dft", "known_error": "In our tests of r²SCAN on nine mostly stiff crystals without moments, the gap's dE/d ln V was on average 1.0 eV from the measured one and its dE/dP 7 meV per GPa, though a soft crystal's error per GPa can be many times that, and those tests say nothing of a magnet's slopes."}, "notes": ["The remaining notes are on the crystal's structure and ground state.", "In our tests on oxides, the gap in r²SCAN with a U missed measured ones by 0.5 eV on average, and was about as often too wide as too narrow.", "r²SCAN+U can choose the wrong magnetic order, or give one to a crystal that really has none."], "caution": "Some of these results are doubtful; see the notes after them.", "structure": {"cell": {"a": 4.889, "b": 6.479, "c": 11.151, "alpha": 88.94, "beta": 89.1, "gamma": 89.34}, "sites": [["Ca", "1a", 0, 0, 0], ["Ca", "2i", 0.0204, 0.743, 0.7189], ["Ca", "2i", 0.4822, 0.7529, 0.2269], ["Co", "1c", 0, 0.5, 0], ["Co", "1f", 0.5, 0, 0.5], ["Co", "1h", 0.5, 0.5, 0.5], ["Si", "2i", 0.087, 0.2484, 0.5808], ["Si", "2i", 0.4199, 0.2684, 0.09], ["O", "2i", 0.2185, 0.4482, 0.6464], ["O", "2i", 0.2173, 0.0451, 0.6493], ["O", "2i", 0.246, 0.7499, 0.4241], ["O", "2i", 0.2473, 0.2499, 0.449], ["O", "2i", 0.2484, 0.73, 0.9116], ["O", "2i", 0.2701, 0.4659, 0.1544], ["O", "2i", 0.2863, 0.2682, 0.9548], ["O", "2i", 0.2977, 0.0618, 0.1583]], "relaxed_in": "r²SCAN+U (U = 2.3 eV on Co)", "starting_structure": "a calculated one from the Materials Project"}, "values": {"gap_slope_with_pressure_meV_per_GPa": -3.8, "gap_slope_with_log_volume_eV": 0.42, "least_direct_gap_slope_with_log_volume_eV": 1.05, "log_moment_slope_with_log_volume": -0.01, "hydrostatic_bulk_modulus_GPa": 110}, "ground_state": {"method": "r²SCAN+U", "program": "dft", "energy_above_hull_meV_per_atom": 0, "band_gap_eV": 3.48, "magnetic_order": "ferromagnetic", "kind_of_order_is_decided_in_this_method": false}, "notes_on_the_results": {"notes": ["With 2% less and more volume (steps of 0.02 in ln V), and the shape and atoms relaxed, in the same magnetic order, the pressure changes by +2.31 and −2.11 GPa, which is a bulk modulus of 110 GPa. Each 1% of volume changes a by 0.25%, b by 0.27% and c by 0.48%, and the angles too.", "The r²SCAN+U gap changes by −10 meV when squeezed and by +7 meV when stretched, so dE/d ln V is 0.42 eV and dE/dP is −3.8 meV per GPa.", "The least direct gap changes by −23 meV when squeezed and by +19 meV when stretched, so its dE/d ln V is 1.05 eV and its dE/dP is −9.6 meV per GPa.", "The integral of the spin density's size, which is 0.33 μB per atom, changes by +0.01% when squeezed and by −0.01% when stretched, so d ln m/d ln V is −0.01. The net moment doesn't change.", "A slope of under 1 eV in the volume is within the method's error, so even its sign is unsure.", "The remaining notes are on the crystal's structure and ground state.", "The magnetic order is undecided, since the lowest states are too close to rank with confidence.", "The gap depends on the order: in r²SCAN+U and on the same k-points, another state, with opposed spins and no net moment, has a gap that is 0.10 eV wider."]}, "run_times": {"this_property": ["r²SCAN+U relaxation in a fixed cell, 9 runs (28 atoms, 120 k-points, spin-polarised): from 58 s (2 steps) to 5.8 min (5 steps) on 16 vCPUs, summing to 25 min.", "r²SCAN+U single point with band energies, 3 runs (28 atoms, 120 k-points, bands at 63 k-points, spin-polarised): 44 to 74 s each on 16 vCPUs, summing to 2.8 min.", "Together these used 7.5 vCPU-hours."]}}